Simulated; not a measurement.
{"formula": "BN", "space_group": "F-43m", "property": "vacancy", "of": {"defect": "B vacancy", "charge": 0}, "method": {"name": "r²SCAN supercell, relaxed in a fixed cell", "program": "dft", "known_error": "In 25 pure metals the vacancy's energy was 0.3 eV from the measured one on average and up to 1.1 eV off, and five vacancies other than O's in compounds with a gap were 0.2 to 1.1 eV too low; no alloy or metallic compound was checked, and of magnetic compounds only two oxides, whose O vacancies were 0.3 and 0.9 eV too high."}, "notes": ["It is in a supercell of 128 atoms that repeats every 10.2 Å.", "In the compound the chemical potential of B is at most its element's, and wherever it is lower, the vacancy costs less by as much.", "Only the neutral defect was calculated, though in a crystal with a gap a charged one may cost less.", "The remaining notes are on the crystal's structure and ground state.", "The measured crystal that matches it was made under high pressure, and may be only metastable at normal pressure.", "A real form can lie above another if it is made at high pressure or temperature. DFT can also misrank two forms, as r²SCAN puts rutile above anatase, and hcp Co above bcc.", "The gap in r²SCAN is typically 20 to 30% too narrow, by our tests."], "caution": "Some of these results are doubtful; see the notes after them.", "values": {"formation_energy_with_its_atom_put_in_its_element_eV": 7.94, "the_same_with_no_atom_moved_eV": 8.81, "element_as": "α-rhombohedral B (space group R-3m)", "change_of_net_moment_muB": 3.0}, "structure": {"cell": {"a": 3.61}, "sites": [["B", "4a", 0, 0, 0], ["N", "4c", 0.25, 0.25, 0.25]], "relaxed_in": "r²SCAN", "starting_structure": "a measured one from the Crystallography Open Database"}, "ground_state": {"method": "r²SCAN", "program": "dft", "energy_above_hull_meV_per_atom": 59, "magnetic_order": "none"}, "notes_on_the_results": {"notes": ["Relaxing moves the nearest atoms: 4 N by 0.14 Å outwards.", "The crystal's gap in r²SCAN is 5.00 eV, and the vacancy leaves 3.0 empty states in it, about 1.5 eV above the valence band (from 1.1 to 1.6 eV in this cell).", "Many real oxides, nitrides and halides trap a hole on one or two anions beside a cation's vacancy, and a functional without exact exchange tends to spread it. So such a vacancy's empty levels may lie much deeper in the gap, and nothing here shows that it is a shallow acceptor.", "A learned potential (PET-OMat) gave DFT its first guess, and found no other low minimum by pushing the atoms around this vacancy. A further starting structure for DFT had a new bond between two of the vacancy's anions. That gave no clearly lower form.", "The remaining notes are on the crystal's structure and ground state.", "The crystal lies 59 meV per atom above another structure of this formula, a measured one (COD 9008997) in space group P6_3/mmc, whose strongest bonds, judged by their lengths, form layers."]}, "run_times": {"this_property": ["The learned potential PET-OMat, relaxations of a supercell with a vacancy (127 atoms, 1 defect position): 66 s on 16 vCPUs (Intel Xeon).", "r²SCAN relaxation in a fixed cell, 5 runs (2×2×2 k-mesh): from 14 s (127 atoms, 4 steps) to 40 s (127 atoms, spin-polarised, 4 steps) on 16 vCPUs (AMD EPYC), summing to 2.0 min.", "r²SCAN single point, 10 runs (127 atoms, spin-polarised): from 17 s to 42 s (both of those: 2×2×2 k-mesh) on 16 vCPUs, summing to 4.8 min.", "r²SCAN single point, 2 runs (2 atoms): 4 s (8×8×8 k-mesh) and 4 s (12×12×12 k-mesh) on 4 vCPUs (AMD EPYC).", "Together these used 2.1 vCPU-hours.", "Its runs, timed or not, include those on the perfect crystal, but not any shared ones behind its element's energy."]}}